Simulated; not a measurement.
{"formula": "Rb3PdH5", "space_group": "P4/mbm", "property": "point defect", "of": {"defect": "Rb on Pd's site"}, "method": {"name": "HSE06 supercell at one k-point, with the atoms held where r²SCAN left them after a search in PBEsol, and corrected for its size", "program": "VASP 6.6.1, with our DFT code for the band gap and the permittivities, and pydefect 0.10.1 for the correction"}, "notes": ["Charges from +3 to −1 were calculated, in a supercell of 54 atoms whose images lie 9.8 Å apart. There, at one mean-value k-point, away from Γ, VASP relaxed 16 defect structures with PBEsol, and then, with r²SCAN, the best at each charge that the defect held. A relaxation stops, often at its first step in the second functional, once it is predicted to gain under 4 meV more in the first or 8 meV in the second, and that gain is counted. One that runs out of steps may have up to 50 meV left. The size correction (after Kumagai and Oba) uses a static permittivity of 7.9 to 8.9 by axis.", "VASP then ran HSE06 on six of the defect's structures and on the perfect cell, with the atoms held. Those are the states that were stable in r²SCAN or might become so, and the hybrid hasn't tested any other charge. The valence-band top is the perfect cell's highest level, moved by r²SCAN's step from its k-point to the true top, and the gap of 3.8 eV is HSE06's by our DFT code.", "In such a compound of Pd, HSE06's gap may be too wide as well as too narrow, and the levels' depths err with it.", "The remaining notes are on the crystal's structure and ground state.", "The gap in r²SCAN is typically 20 to 30% too narrow, by our tests."], "caution": "Some of these results are doubtful; see the notes after them.", "structure": {"cell": {"a": 7.727, "c": 6.024}, "sites": [["Rb", "2a", 0, 0, 0], ["Rb", "4h", 0.1841, 0.6841, 0.5], ["Pd", "2d", 0, 0.5, 0], ["H", "2b", 0, 0, 0.5], ["H", "8k", 0.3922, 0.8922, 0.1911]], "relaxed_in": "r²SCAN", "starting_structure": "a measured one, of the deuterated compound, from the Crystallography Open Database"}, "values": {"host_band_gap_eV": 3.8, "stable_charges": [3, 1, -1], "transition_levels": [{"charges": "+3/+1", "above_valence_band_eV": 1.41, "below_conduction_band_eV": 2.39}, {"charges": "+1/-1", "above_valence_band_eV": 2.75, "below_conduction_band_eV": 1.05}]}, "ground_state": {"method": "r²SCAN", "program": "our DFT code", "energy_above_hull_meV_per_atom": 0, "magnetic_order": "none"}, "notes_on_the_results": {"notes": ["As the Fermi level rises through the gap, the defect's charge goes from +3 to +1, then −1. (+3/+1) lies 1.41 eV above the valence-band top and 2.39 eV below the conduction-band bottom. It takes more than one electron at once (negative U), and there the charge +2 lies 0.34 eV higher. (+1/−1) lies 2.75 eV above the valence-band top and 1.05 eV below the conduction-band bottom. It takes more than one electron at once (negative U), and there the charge 0 lies 0.65 eV higher.", "Counting from the valence-band top, the study from r²SCAN's energies, in the same gap, has (+3/+1) at 1.35 eV; (+1/−1) at 2.72 eV.", "At a charge of −1, it has 6 H at 2.58 to 3.11 Å, where Pd had 4 H at 1.65 Å, and lies 1.4 Å off the site. At a charge of +1, it has 5 H at 2.63 to 2.97 Å, where Pd had 4 H at 1.65 Å (of which 1 H is now 3.54 Å away), and lies 1.6 Å off the site, and one H atom has moved 2.7 Å away from the defect's site, and two H have formed a bond of 0.83 Å. At a charge of +3, it has 5 H at 2.75 to 3.25 Å, where Pd had 4 H at 1.65 Å (of which 3 H are now 3.50 to 4.20 Å away), and lies 2.1 Å off the site, and 2 H atoms have moved 2.3 to 2.8 Å away from the defect's site, and two H have formed a bond of 0.82 Å.", "At a charge of +2, HSE06 leaves a force of 0.8 eV/Å, net of any in the perfect cell, on an atom of a localised state that misses being stable by 0.34 eV, so that state might gain up to some tenths of an eV by relaxing.", "At a charge of +3 at least one starting structure didn't settle, or rearranged the whole cell, and is left out.", "At a charge of +3 it has moved so far that it is really an interstitial beside a vacancy. This Rb has no valence electron left to give once the defect's charge is −1, so at +1 and +3 the further holes are on the host's atoms. Only the nearest neighbours are listed, so longer bonds may be left out."], "on_the_method": {"known_error": "This sort of defect wasn't checked systematically, but donors' levels deeper than 0.1 eV were 0.3 eV from measured ones on average, and anion vacancies' 0.5 eV."}}, "run_times": {"this_property": ["Our DFT code, r²SCAN single point (18 atoms, 36 k-points): 14 s on 4 vCPUs (Intel Xeon).", "Our DFT code, HSE06 single point with band energies (18 atoms, 3×3×3 k-mesh, bands at 2 k-points): 23 s on 16 vCPUs (AMD EPYC).", "Our DFT code, r²SCAN single point with band energies (18 atoms, 54 k-points, bands at 4 k-points): 17 s on 4 vCPUs (Intel Xeon).", "Our DFT code, r²SCAN DFPT Γ-point phonons, permittivity and Born charges with their ground state (18 atoms, 36 k-points, further k-points of its own for the field's response): 17 s on 16 vCPUs (AMD EPYC).", "pydefect, finite-size charge corrections, 26 runs: 2 to 3 s each on 4 vCPUs (AMD EPYC), summing to 55 s.", "Its runs, timed or not, include those on the perfect crystal, and the semilocal search for the defect's structures."]}}